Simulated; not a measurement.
{"material": "Pm-3m YPt₃(111) on Fddd TiSi₂(010)", "family": "joints between two conductors", "design": {"substrate": "TiSi2", "film": "YPt3", "fit": 1}, "method": "One abrupt interface between two stoichiometric slabs in vacuum, at 0 K, with the film strained to the substrate. Indices are on the axes of each space group's standard setting. Each crystal was relaxed beforehand in r²SCAN+rVV10 in VASP. The learned potential PET-MAD ranked its faces and endings, and with D3 chose the arrangement, and but for magnetic metals and some other magnets set the film's thinning and inner displacements and each slab's far face, which DFT holds as they are. r²SCAN+rVV10 in our DFT code (PAW, 480 eV, dipole correction) relaxed up to 6 Å on each side of the interface, and the same atoms of each slab alone, for up to three pairs of endings. The values are those of the pair with the highest work of separation less the cost of its two cuts, which is the potential's less what the bare slabs gain in DFT.", "check_against_measurements": {"summary": "The works were compared with published values for 30 pairs. The 6 pairs of solid elements, whose values rest on estimated surface energies, were 0.27 J/m² off (root mean square), but the 24 of a metal on a carbide, nitride or boride, mostly measured as liquid drops and then raised by 28% (the median by which the solid metals' calculated surface energies exceed their liquids' measured surface tensions), were 1.3 J/m² too high on average, and their differences hardly beat predicting none (1.15 against 1.26 J/m²). The work functions of 41 faces, nearly all of elements, were 0.31 eV off, and 0.11 eV too low on average. Works between other compounds, and the distance, are unchecked. About a fifth of the library was added after this comparison: most of its magnets, ordered alloys and semimetals, every crystal of over 24 atoms, and those with Pr, Nd or a noble gas.", "properties": {"work of separation": {"bar": "missed, with an error in a change of 1.18 J/m², against a bar of 0.45 and 1.44 for predicting no change", "least_change_taken_as_resolved": "1.45 J/m²"}, "contact potential": {"bar": "missed, with an error in a change of 0.41 eV, against a bar of 0.30 and 0.82 for predicting no change", "least_change_taken_as_resolved": "0.45 eV"}}}, "warnings": ["Nothing tests how far the two crystals would react in time, or whether this interface could be grown. Other faces, endings or oxygen contents can give very different values."], "caution": "Some of these results are doubtful; see the notes after them.", "substrate": {"formula": "TiSi2", "space_group": "Fddd", "lattice_lengths_A": [4.777, 8.226, 8.508], "face": "(010)", "cells_in_the_ending": 1, "outer_planes_before_relaxing": "Si, Ti at 0.7 Å, Si at 1.4 Å, Si at 2.1 Å", "on_the_relaxed_bare_face": "each element's outermost atom lies at a depth of 0.0 Å for Si and 0.6 Å for Ti", "bare_work_function_eV": 4.37}, "film": {"formula": "YPt3", "space_group": "Pm-3m", "lattice_lengths_A": [4.088, 4.088, 4.088], "face": "(111)", "cells_in_the_ending": 1, "outer_planes_before_relaxing": "YPt₃, YPt₃ at 2.4 Å", "on_the_relaxed_bare_face": "each element's outermost atom lies at a depth of 0.0 Å for Y and 0.3 Å for Pt", "note": "The lattice lengths are the unstrained crystal's, and the bare levels the strained film's.", "bare_work_function_eV": 4.22}, "fit": "3 cells of YPt₃(111) on 4 of TiSi₂(010), with [11-2] along [100], in 81.3 Å² and 132 atoms; the film is strained by −1.9% and −4.6% in the plane and +2.7% along its normal", "values": {"work_of_separation_J_per_m2": 3.67, "shortest_distance_across_A": 2.34, "contact_potential_eV": -0.15}, "standard_errors": {}, "definitions": {"work_of_separation_J_per_m2": "The energy to part the interface into two relaxed slabs, with the film still strained.", "shortest_distance_across_A": "The shortest distance between an atom of the substrate and one of the film.", "contact_potential_eV": "The film's work function less the substrate's, on the bare faces that join."}, "search": ["the learned potential PET-MAD, with D3's dispersion, relaxed 32 placings, and has a work of separation of 3.80 J/m² for this one", "TiSi₂ ends, before relaxing and in one cell of its face, in Si, Ti at 0.7 Å, Si at 1.4 Å, Si at 2.1 Å", "YPt₃ ends, before relaxing and in one cell of its face, in YPt₃, YPt₃ at 2.4 Å"], "other_endings": [], "bonding": "shortest distance across 2.34 Å (Pt–Si, the film's atom first); contacts within 1.17 times their covalent radii and 0.7 Å of both atoms' shortest: Pt–Si 14.8 per nm² at 2.34–2.51 Å, Pt–Ti 9.8 per nm² at 2.77–3.03 Å, Y–Si 1.2 per nm² at 3.11 Å, Y–Ti 4.9 per nm² at 3.15–3.47 Å", "structure": {"cell_A": [[9.554, 0.0, 0.0], [4.777, 8.508, 0.0], [0.0, 0.0, 38.4]], "symbols": "Si Ti Si Si Ti Si Si Ti Si Si Ti Si Si Ti Si Si Ti Si Si Ti Si Si Ti Si Si Ti Si Si Ti Si Si Ti Si Si Ti Si Si Ti Si Si Ti Si Si Ti Si Si Ti Si Si Ti Si Si Ti Si Si Ti Si Si Ti Si Si Ti Si Si Ti Si Si Ti Si Si Ti Si Y Pt Pt Pt Y Pt Pt Pt Y Pt Pt Pt Y Pt Pt Pt Y Pt Pt Pt Y Pt Pt Pt Y Pt Pt Pt Y Pt Pt Pt Y Pt Pt Pt Y Pt Pt Pt Y Pt Pt Pt Y Pt Pt Pt Y Pt Pt Pt Y Pt Pt Pt Y Pt Pt Pt", "substrate_atoms": 72, "positions_from_the_learned_potential_A": [[3.57, 2.12, 7.61], [4.78, 8.51, 8.14], [10.75, 2.13, 8.88], [2.39, 0.0, 9.29], [3.58, 2.13, 10.22], [9.55, 0.0, 10.9], [10.75, 2.13, 11.46], [2.39, 0.0, 12.19], [3.58, 2.13, 12.91], [0.0, 0.0, 13.53], [10.73, 2.14, 14.25], [7.16, 8.51, 14.72], [3.58, 2.14, 15.51], [14.3, 8.5, 16.27], [5.94, 2.13, 17.11], [2.39, 0.0, 17.02], [3.45, 2.04, 18.19], [0.83, 0.55, 18.74], [5.96, 6.37, 7.61], [2.39, 4.25, 8.14], [13.14, 6.38, 8.88], [4.78, 4.25, 9.29], [5.97, 6.38, 10.22], [11.94, 4.26, 10.9], [13.13, 6.38, 11.46], [4.78, 4.26, 12.19], [5.97, 6.38, 12.91], [2.39, 4.25, 13.53], [3.59, 6.38, 14.27], [4.78, 4.26, 14.96], [5.97, 6.37, 15.51], [2.4, 4.26, 16.34], [8.43, 6.3, 17.0], [4.77, 4.26, 17.52], [6.11, 6.47, 18.22], [2.57, 4.33, 18.93], [8.35, 2.12, 7.61], [9.56, 8.51, 8.14], [5.97, 2.13, 8.88], [7.17, 0.0, 9.29], [8.36, 2.13, 10.22], [4.78, 0.0, 10.9], [5.97, 2.13, 11.46], [7.17, 0.0, 12.19], [8.36, 2.13, 12.91], [4.78, 0.0, 13.53], [5.96, 2.13, 14.27], [7.16, 0.0, 14.98], [8.33, 2.13, 15.56], [4.8, 0.01, 16.3], [10.67, 2.2, 17.0], [7.17, 0.01, 17.63], [8.34, 2.09, 18.39], [8.67, 7.9, 18.78], [10.74, 6.37, 7.61], [7.17, 4.25, 8.14], [8.36, 6.38, 8.88], [9.56, 4.25, 9.29], [10.75, 6.38, 10.22], [7.17, 4.26, 10.9], [8.36, 6.38, 11.46], [9.55, 4.26, 12.19], [10.75, 6.38, 12.91], [7.17, 4.25, 13.53], [8.38, 6.37, 14.25], [9.56, 4.25, 15.02], [10.77, 6.38, 15.56], [7.15, 4.25, 16.31], [3.61, 6.4, 17.1], [9.55, 4.25, 17.69], [10.76, 6.43, 18.35], [6.98, 4.17, 18.86], [7.93, 1.36, 30.79], [5.54, 5.62, 30.39], [5.54, 2.77, 30.39], [7.94, 4.19, 30.39], [9.54, 4.19, 28.01], [7.16, 2.75, 28.05], [7.16, 5.63, 28.05], [9.53, 1.36, 28.05], [6.37, 4.19, 25.63], [13.54, 8.44, 25.63], [8.76, 2.77, 25.63], [6.37, 1.35, 25.63], [7.96, 1.32, 23.19], [5.59, 5.62, 23.21], [5.6, 2.77, 23.24], [7.97, 4.21, 23.21], [9.55, 4.27, 20.76], [7.18, 2.86, 20.8], [7.07, 5.66, 20.75], [9.57, 1.44, 20.76], [7.93, 7.03, 30.79], [10.31, 2.79, 30.39], [5.54, 8.44, 30.39], [3.16, 1.36, 30.39], [4.76, 1.36, 28.01], [7.16, 8.43, 28.05], [2.39, 2.79, 28.05], [9.53, 7.03, 28.05], [1.59, 1.35, 25.63], [8.76, 5.61, 25.63], [8.76, 8.44, 25.63], [6.37, 7.03, 25.63], [7.95, 7.05, 23.21], [10.35, 2.8, 23.18], [5.57, 8.46, 23.21], [3.18, 1.37, 23.18], [4.89, 1.4, 20.9], [7.15, 8.49, 20.51], [2.4, 2.73, 20.71], [9.62, 7.1, 20.77], [3.15, 4.19, 30.79], [10.31, 8.46, 30.39], [10.31, 5.6, 30.39], [12.72, 7.03, 30.39], [4.76, 7.03, 28.01], [11.94, 5.59, 28.05], [11.94, 8.47, 28.05], [4.75, 4.19, 28.05], [11.15, 7.03, 25.63], [3.98, 2.77, 25.63], [3.98, 5.61, 25.63], [11.15, 4.19, 25.63], [3.23, 4.18, 23.14], [10.35, 8.44, 23.24], [10.35, 5.61, 23.21], [12.74, 7.01, 23.25], [4.66, 7.09, 20.91], [11.88, 5.75, 20.78], [7.18, 0.03, 20.04], [4.76, 4.24, 19.99]], "relaxed_positions_A": [[3.57, 2.12, 7.61], [4.78, 8.51, 8.14], [10.75, 2.13, 8.88], [2.39, 0.0, 9.29], [3.58, 2.13, 10.22], [9.55, 0.0, 10.9], [10.75, 2.13, 11.46], [2.39, 0.0, 12.19], [3.58, 2.13, 12.91], [0.0, 0.0, 13.53], [10.74, 2.13, 14.29], [7.17, 8.51, 14.77], [3.58, 2.14, 15.56], [14.31, 8.5, 16.33], [5.95, 2.13, 17.11], [2.39, 0.01, 17.1], [3.44, 2.06, 18.25], [0.82, 0.55, 18.81], [5.96, 6.37, 7.61], [2.39, 4.25, 8.14], [13.14, 6.38, 8.88], [4.78, 4.25, 9.29], [5.97, 6.38, 10.22], [11.94, 4.26, 10.9], [13.13, 6.38, 11.46], [4.78, 4.26, 12.19], [5.97, 6.38, 12.91], [2.39, 4.25, 13.53], [3.59, 6.38, 14.31], [4.77, 4.26, 14.97], [5.97, 6.37, 15.55], [2.4, 4.25, 16.38], [8.45, 6.3, 17.02], [4.77, 4.26, 17.64], [6.12, 6.46, 18.27], [2.57, 4.34, 19.0], [8.35, 2.12, 7.61], [9.56, 8.51, 8.14], [5.97, 2.13, 8.88], [7.17, 0.0, 9.29], [8.36, 2.13, 10.22], [4.78, 0.0, 10.9], [5.97, 2.13, 11.46], [7.17, 0.0, 12.19], [8.36, 2.13, 12.91], [4.78, 0.0, 13.53], [5.97, 2.13, 14.32], [7.16, 0.0, 14.99], [8.34, 2.14, 15.62], [4.8, 0.01, 16.34], [10.65, 2.21, 17.03], [7.17, 0.0, 17.75], [8.35, 2.09, 18.44], [8.69, 7.9, 18.85], [10.74, 6.37, 7.61], [7.17, 4.25, 8.14], [8.36, 6.38, 8.88], [9.56, 4.25, 9.29], [10.75, 6.38, 10.22], [7.17, 4.26, 10.9], [8.36, 6.38, 11.46], [9.55, 4.26, 12.19], [10.75, 6.38, 12.91], [7.17, 4.25, 13.53], [8.37, 6.37, 14.29], [9.56, 4.25, 15.01], [10.78, 6.37, 15.61], [7.15, 4.26, 16.34], [3.61, 6.39, 17.1], [9.55, 4.25, 17.74], [10.76, 6.41, 18.4], [6.96, 4.15, 18.92], [7.93, 1.36, 30.85], [5.54, 5.62, 30.45], [5.54, 2.77, 30.45], [7.94, 4.19, 30.45], [9.54, 4.19, 28.07], [7.17, 2.76, 28.11], [7.17, 5.63, 28.11], [9.53, 1.36, 28.11], [6.37, 4.19, 25.69], [13.54, 8.44, 25.69], [8.76, 2.77, 25.69], [6.37, 1.36, 25.69], [7.97, 1.33, 23.27], [5.6, 5.62, 23.25], [5.62, 2.78, 23.3], [7.98, 4.2, 23.26], [9.55, 4.27, 20.85], [7.19, 2.86, 20.88], [7.07, 5.67, 20.79], [9.58, 1.44, 20.84], [7.93, 7.03, 30.85], [10.32, 2.79, 30.45], [5.54, 8.44, 30.45], [3.16, 1.36, 30.45], [4.76, 1.36, 28.07], [7.17, 8.43, 28.11], [2.39, 2.8, 28.11], [9.53, 7.03, 28.11], [1.59, 1.36, 25.69], [8.76, 5.61, 25.69], [8.76, 8.45, 25.69], [6.37, 7.03, 25.69], [7.96, 7.05, 23.28], [10.36, 2.8, 23.24], [5.59, 8.46, 23.26], [3.19, 1.37, 23.24], [4.91, 1.41, 20.98], [7.16, 8.5, 20.61], [2.42, 2.75, 20.77], [9.62, 7.1, 20.84], [3.16, 4.2, 30.85], [10.32, 8.46, 30.45], [10.32, 5.6, 30.45], [12.72, 7.03, 30.45], [4.76, 7.03, 28.07], [11.94, 5.59, 28.11], [11.94, 8.47, 28.11], [4.76, 4.19, 28.11], [11.15, 7.03, 25.69], [3.98, 2.77, 25.69], [3.98, 5.61, 25.69], [11.15, 4.19, 25.69], [3.24, 4.18, 23.22], [10.36, 8.44, 23.28], [10.37, 5.62, 23.26], [12.74, 7.01, 23.31], [4.66, 7.1, 20.98], [11.89, 5.75, 20.85], [7.18, 0.02, 20.19], [4.76, 4.25, 20.13]], "largest_force_eV_per_A": 0.02}, "notes_on_the_results": {"warnings": ["Alone, the slab of TiSi₂ has rearranged, moving an atom of Si by 1.3 Å. Its bare levels are that slab's, and the work is measured against it."]}, "run_times": ["structure search with the learned potential PET-MAD and D3 (132 atoms): 211 s on 16 vCPUs (AMD EPYC).", "r²SCAN+rVV10 relaxation of a slab in our DFT code, 3 runs (60 to 132 atoms): 44 to 233 s each on 16 vCPUs (AMD EPYC).", "r²SCAN+rVV10 single point of a slab in our DFT code, 3 runs (60 to 132 atoms): 74 to 217 s each on 16 vCPUs (AMD EPYC, Intel Xeon)."]}